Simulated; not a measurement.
{"material": "amorphous Ge₁₇Se₅₅S₂₈", "nominal_atomic_percent": {"Ge": 17.0, "S": 28.0, "Se": 55.0}, "how_its_cells_were_made": "A learned potential (a NEP) cooled 6 melts of about 100 atoms (starting temperature 1200 K) at 0.7 K/ps, under 0.3 GPa, and another, PET-MAD, annealed them. VASP, in r²SCAN+rVV10 without spin, then relaxed each glass's atoms and volume at 0 K. The melts were cooled under a load, which was chosen to bring six trial glasses near their measured densities. So fast a quench leaves more disorder than a real glass has, and the composition may really crystallise or unmix.", "cell": "Number 5 of 6. One cell's values scatter about the glass's.", "atoms_in_the_cell": {"Ge": 17, "S": 28, "Se": 55}, "structure": {"method": "A learned potential's quench, last relaxed in r²SCAN+rVV10 by our DFT code.", "cubic_cell_side_angstrom": 14.572, "positions_angstrom": {"Ge": [[7.38, 7.02, 9.9], [0.97, 14.02, 9.06], [5.58, 5.6, 11.68], [1.08, 0.8, 5.9], [0.41, 11.75, 0.46], [4.99, 0.22, 13.59], [13.43, 12.55, 6.66], [7.45, 1.57, 7.43], [5.47, 9.21, 4.99], [7.56, 3.63, 9.55], [3.23, 0.74, 11.26], [11.04, 13.55, 4.53], [13.83, 4.82, 13.96], [12.2, 12.75, 14.09], [5.14, 6.27, 4.47], [4.13, 0.44, 7.79], [10.34, 11.67, 11.33]], "S": [[2.08, 11.59, 13.52], [8.86, 5.42, 9.34], [0.75, 6.45, 5.11], [1.16, 5.57, 0.38], [8.46, 12.64, 10.52], [9.64, 2.59, 12.95], [9.23, 8.42, 7.14], [6.22, 14.28, 7.45], [8.62, 0.89, 12.66], [8.8, 13.11, 4.8], [4.71, 13.67, 11.68], [10.43, 6.63, 1.15], [6.32, 3.49, 7.66], [11.3, 10.5, 9.67], [0.34, 1.28, 7.93], [5.29, 6.23, 9.55], [5.9, 5.81, 1.27], [11.8, 13.29, 11.94], [8.71, 1.74, 9.27], [11.66, 13.92, 6.63], [3.72, 4.6, 5.01], [7.95, 13.17, 2.94], [9.85, 3.46, 6.35], [3.18, 8.86, 11.43], [3.6, 1.92, 13.11], [10.76, 6.68, 13.69], [1.92, 9.66, 10.11], [14.55, 3.81, 12.11]], "Se": [[5.92, 3.75, 0.49], [12.17, 11.61, 3.68], [8.08, 9.07, 8.97], [0.51, 8.61, 1.74], [4.45, 11.07, 6.04], [10.38, 6.49, 4.62], [11.09, 8.56, 1.98], [1.07, 10.75, 2.53], [13.62, 5.23, 5.91], [8.91, 10.18, 5.87], [12.01, 6.88, 6.3], [12.38, 3.44, 0.73], [8.97, 11.67, 1.7], [4.21, 13.66, 0.99], [9.72, 10.13, 13.07], [13.95, 12.3, 8.95], [12.72, 10.52, 5.7], [0.68, 13.14, 5.28], [14.08, 13.96, 0.35], [11.54, 0.84, 3.12], [2.54, 8.56, 8.16], [7.58, 11.11, 13.41], [7.0, 11.09, 11.15], [10.32, 13.47, 0.81], [8.83, 1.7, 5.49], [12.46, 2.38, 4.65], [5.79, 7.37, 6.46], [12.63, 5.57, 9.45], [13.06, 10.56, 14.3], [4.14, 8.12, 3.34], [11.69, 1.85, 13.74], [1.47, 4.56, 2.3], [7.24, 0.44, 14.39], [3.92, 11.5, 0.13], [6.52, 3.42, 11.65], [7.23, 7.22, 12.26], [4.72, 2.56, 2.13], [7.59, 9.57, 3.99], [3.42, 1.14, 5.64], [3.65, 5.67, 13.05], [12.64, 3.79, 10.96], [3.07, 13.04, 8.5], [13.18, 8.01, 2.97], [8.77, 5.33, 5.89], [0.21, 2.29, 4.28], [12.42, 9.03, 10.89], [2.43, 5.77, 6.37], [7.04, 5.57, 3.19], [0.96, 0.07, 11.32], [2.41, 2.49, 1.7], [3.84, 2.11, 9.43], [2.36, 10.01, 6.4], [12.94, 6.98, 13.51], [11.12, 7.11, 10.38], [2.21, 6.78, 11.61]]}}, "density": {"method": "The volume that VASP's r²SCAN+rVV10 gave after the learned potential's quench.", "known_error": "It was about 4% under the measured density in 32 chalcogenide glasses and films.", "g_per_cm3": 3.47}, "thermal_conductivity": {"method": "Calculated by the harmonic theory of Allen and Feldman, in r²SCAN+rVV10 without spin, by our plane-wave PAW DFT code. That relaxed the cell's atoms again at its volume, to 0.003 eV/Å, and found its force constants by perturbation theory, at 300 eV and Γ. They were interpolated to 4×4×4 wavevectors, with the long-ranged forces of the Born charges. A mode's diffusivity sums its couplings to the others by the heat flux, and we gave that sum's delta function a Gaussian's standard deviation of 0.46 meV, which is four spacings of the lower half of the modes. The modes have Bose–Einstein statistics, and the structure is frozen at every temperature. Anharmonicity, the long free paths of sound waves, any electrons' heat and a film's interfaces are left out.", "known_error": "It usually reads low, and it failed its check on changes. For about 35 chalcogenide glasses and films at room temperature, it gave a median of about 0.75 of the measured value, and 0.6 to 1.15 for eight in ten. Most bulk selenides read about 0.7, as did Ge₂Sb₂Te₅, the best-measured film, while one laboratory's films and two Te-rich glasses mostly read high. It followed the changes among bulk Ge–Ga–Se glasses, but among like tellurides it did worse than assuming none. Other temperatures are unchecked, and many such glasses soften or crystallise below 600 K.", "at_300_k_w_per_m_k": 0.115, "along_x_y_and_z_at_300_k_w_per_m_k": [0.132, 0.105, 0.108], "by_temperature_w_per_m_k": {"100 K": 0.105, "150 K": 0.11, "200 K": 0.113, "250 K": 0.114, "300 K": 0.115, "400 K": 0.116, "500 K": 0.116, "600 K": 0.116}}, "dielectric_response": {"method": "Perturbation theory in r²SCAN+rVV10 by our DFT code, on one shifted k-point, with the ions' part from the harmonic modes at Γ. One soft mode can dominate that part in a cell.", "known_error": "These weren't checked against measurements, and defect levels in a quenched cell's gap can inflate them. In 99 chalcogenide cells the electronic constant was a median 6% above that of a method in VASP, and the static one 9%.", "electronic_dielectric_constant": 5.41, "static_dielectric_constant": 6.58, "mean_born_charges_e": {"Ge": 2.29, "S": -0.79, "Se": -0.3}}, "run_times": ["r²SCAN+rVV10 relaxation, perturbation theory with a field and Allen–Feldman sums in our DFT code (100 atoms): 988 s on 16 vCPUs (AMD EPYC)."]}